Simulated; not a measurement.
{"formula": "BaSr2RuO6", "space_group": "P2_1/c", "property": "electric field gradients and quadrupole couplings", "method": {"name": "r²SCAN", "program": "dft", "known_error": "In our tests on 74 crystals, none a known magnet or with a U, 83 quadrupole couplings lay typically 10% from the measured ones, but small ones can be far off, and in four salts with nearly degenerate d orbitals Fe's Mössbauer splittings were mostly 1.6 to 3 times too large."}, "notes": ["The gradients are for atoms at rest. Vzz is the tensor's principal value of largest size. A coupling is the size of eQVzz/h, for the isotope's tabulated quadrupole moment Q (Stone, IAEA, INDC(NDS)-0833, 2021). A site's number counts its element's sites in the structure's order.", "The gradients are those of the magnetic state, whose order, uneven filling of the orbitals or slight distortion can give a site a gradient or an asymmetry that the structure's symmetry forbids. Where it makes a site's atoms differ, the largest is given. An NQR line leaves out the hyperfine field of that order, which would split it.", "The remaining notes are on the crystal's structure and ground state.", "Without a U, r²SCAN can turn an insulating oxide or halide with moments into a metal.", "r²SCAN can give a metal moments that are too large, or that the real one lacks, and can choose the wrong order."], "caution": "Some of these results are doubtful; see the notes after them.", "values": {"sites": {"Ba": {"Vzz_1e21_V_per_m2": -14.6, "asymmetry": 0.4, "isotope": "137Ba", "quadrupole_coupling_size_MHz": 83.4, "highest_NQR_line_MHz": 42.8}, "Sr": {"Vzz_1e21_V_per_m2": -6.0, "asymmetry": 0.9, "isotope": "87Sr", "quadrupole_coupling_size_MHz": 44.2, "highest_NQR_line_MHz": 6.87}, "Ru": {"Vzz_1e21_V_per_m2": -11.7, "asymmetry": 0.16, "isotope": "101Ru", "quadrupole_coupling_size_MHz": 130, "highest_NQR_line_MHz": 38.7}, "O1": {"Vzz_1e21_V_per_m2": 4.79, "asymmetry": 0.31, "Vzz_axis": "towards a neighbouring Ru", "isotope": "17O", "quadrupole_coupling_size_MHz": 2.97, "highest_NQR_line_MHz": 0.874}, "O2": {"Vzz_1e21_V_per_m2": -5.08, "asymmetry": 0.82, "Vzz_axis": "at 90° to its shortest bond (to Ru)", "isotope": "17O", "quadrupole_coupling_size_MHz": 3.14, "highest_NQR_line_MHz": 0.856}, "O3": {"Vzz_1e21_V_per_m2": 4.69, "asymmetry": 0.65, "Vzz_axis": "towards a neighbouring Ru", "isotope": "17O", "quadrupole_coupling_size_MHz": 2.9, "highest_NQR_line_MHz": 0.814}}}, "structure": {"cell": {"a": 5.837, "b": 6.291, "c": 10.181, "beta": 124.09}, "sites": [["Ba", "2a", 0, 0, 0], ["Sr", "4e", 0.2188, 0.0517, 0.7346], ["Ru", "2d", 0.5, 0, 0.5], ["O", "4e", 0.1851, 0.1616, 0.4607], ["O", "4e", 0.2669, 0.7488, 0.9145], ["O", "4e", 0.4078, 0.075, 0.293]], "relaxed_in": "r²SCAN", "starting_structure": "a calculated one from the Alexandria database"}, "ground_state": {"method": "r²SCAN", "program": "dft", "energy_above_hull_meV_per_atom": 97, "magnetic_order": "ferromagnetic", "kind_of_order_is_decided_in_this_method": false}, "notes_on_the_results": {"notes": ["By Löwdin's projections, O1's p orbital along the axis of Vzz holds 1.55 electrons, and the two across it 1.68 each on average; O2's p orbital along the axis of Vzz holds 1.71 electrons, and the two across it 1.59 each on average; O3's p orbital along the axis of Vzz holds 1.56 electrons, and the two across it 1.67 each on average. These counts move charge from anions to cations, so they compare only between sites with like neighbours, and to about 0.03 electron. In our tests an imbalance of under 0.2 electron followed the gradient poorly.", "At Ba, Sr and Ru, a coarser mesh of k-points may change the gradient by up to a quarter, or by 0.04 × 10²¹ V/m² where it is small.", "Where the asymmetry is near 1, Vzz's sign and axis say little.", "The remaining notes are on the crystal's structure and ground state.", "The magnetic order is undecided, since the lowest states are too close to rank with confidence.", "The ground state leaves out spin–orbit coupling, which is strong on Ru, and can change or remove the moments, and with them the order and any gap."]}, "run_times": {"this_property": ["r²SCAN single point with electric field gradients, 2 runs (20 atoms, spin-polarised): 65 s (280 k-points) and 1.9 min (640 k-points) on 16 vCPUs (AMD EPYC).", "r²SCAN single point (20 atoms, 384 k-points, spin-polarised): 1.9 min on 16 vCPUs (AMD EPYC).", "Together these used 77 vCPU-minutes."]}}